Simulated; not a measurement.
{"formula": "La2Ni3Si", "space_group": "Fmmm", "property": "Bader charges", "method": {"name": "r²SCAN, with Bader's analysis of the density", "program": "our DFT code", "known_error": "In our tests on over 100 crystals, our DFT code's and VASP's mean charges of an element differed by 0.01 e in the median, and by about 0.3 e at most, in perchlorates, where our DFT code's match a calculation with all the electrons."}, "notes": ["A Bader charge is not an oxidation state: in a salt it's usually smaller, and in an alloy it also counts how the atoms share the space.", "Our own script averages the atoms' charges, and gives any maximum of the density on a bond between two like atoms of a non-metal or metalloid to those atoms.", "Electrons between the atoms, as in an electride, count as an atom's unless the density has a maximum there."], "structure": {"cell": {"a": 8.148, "b": 8.296, "c": 14.055}, "sites": [["La", "8f", 0.25, 0.25, 0.25], ["La", "8h", 0, 0.2428, 0], ["Ni", "8i", 0, 0, 0.1698], ["Ni", "16n", 0.2445, 0, 0.4152], ["Si", "8i", 0, 0, 0.334]], "relaxed_in": "r²SCAN", "starting_structure": "a calculated one from the Alexandria database"}, "values": {"mean_charges_e": {"La": 1.45, "Ni": -0.78, "Si": -0.57}, "mean_basin_volumes_Å3": {"La": 21.9, "Ni": 18.3, "Si": 20.0}}, "ground_state": {"method": "r²SCAN", "program": "our DFT code", "energy_above_hull_meV_per_atom": 75, "magnetic_order": "none"}, "run_times": {"this_property": ["Our DFT code, r²SCAN single point with Bader charges (12 atoms, 360 k-points): 47 s on 4 vCPUs (AMD EPYC)."]}}